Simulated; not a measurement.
{"formula": "Sc4IrGa3", "space_group": "P4/mmm", "property": "orbital make-up of the electronic states", "method": {"name": "r²SCAN, with Löwdin's projections of the states", "program": "our DFT code", "known_error": "In our tests on 61 crystals, our DFT code and VASP agreed within 0.05 eV on a centre and 1 point on a share nine times in ten, but another choice of orbitals often changes a share by 10 to 60% of itself, and typically moves a centre by 0.1 eV, or by 0.3 for an early metal's d and 0.7 for a metal's p."}, "notes": ["Our DFT code projects the states on free atoms' orbitals, made orthogonal by Löwdin's method, and our own script averages over energy, so counts and shares are approximate.", "A shell's centre is the mean energy of the middle 80% of its filled states, over all its element's atoms, and its marks are the means around their 10% and 90% points. Its count includes its share of the bonds, so a formally empty shell has one too.", "Energies are from the Fermi level, and states are counted down to −12 eV, or −17 for Sc 3d, Ga 4s and Ga 4p. A shell may have gaps between its marks, so its centre is a mean and needn't be a level. Weight in a distant band can pull a mark far out, and the centre too.", "Densities of states are of both spins, and are converged to about 5%, except beside narrow peaks and in dips. Those at the Fermi level are averaged over about 0.1 eV, so beside a steep edge they take in its tail.", "The rest of the states lies in shells that aren't named, such as most elements' outer s, or in no orbital, as between the atoms. Most metals' empty p shells aren't projected on, so their neighbours' counts and shares take in part of that weight.", "The d shell of Sc is wide enough to take in part of the neighbours' states, so its weight in the filled states and at the Fermi level can be too high.", "These states are calculated without spin–orbit coupling, which would split Ir 5d."], "values": {"filled_shells": {"Sc 3d": {"electrons_per_atom": 1.9, "centre_eV": -2.3, "lower_mark_eV": -5.6, "upper_mark_eV": -0.4}, "Ir 5d": {"electrons_per_atom": 8.1, "centre_eV": -3.16, "lower_mark_eV": -4.3, "upper_mark_eV": -1.8}, "Ga 4s": {"electrons_per_atom": 1.2, "centre_eV": -6.77, "lower_mark_eV": -8.5, "upper_mark_eV": -3.5}, "Ga 4p": {"electrons_per_atom": 2.4, "centre_eV": -2.71, "lower_mark_eV": -6.3, "upper_mark_eV": -0.9}}, "states_at_the_fermi_level_per_eV_per_atom": 0.43, "mean_states_per_eV_per_atom_in_ranges_from_the_fermi_level": {"−1.5 to 0 eV": 0.44, "−0.3 to 0 eV": 0.44, "0 to 0.3 eV": 0.4, "0 to 1.5 eV": 0.94}, "shares_at_the_fermi_level_percent": {"Sc 3d": 51, "Ir 5d": 23, "Ga 4p": 14, "Ga 4s": 4, "the rest": 8}, "states_at_the_fermi_level_per_eV_per_atom_of_its_element": {"Sc 3d": 0.44, "Ir 5d": 0.8, "Ga 4s": 0.046, "Ga 4p": 0.16}}, "structure": {"cell": {"a": 3.31, "c": 13.227}, "sites": [["Sc", "2g", 0, 0, 0.1163], ["Sc", "2g", 0, 0, 0.3708], ["Ir", "1c", 0.5, 0.5, 0], ["Ga", "1d", 0.5, 0.5, 0.5], ["Ga", "2h", 0.5, 0.5, 0.243]], "relaxed_in": "r²SCAN", "starting_structure": "a calculated one from the Alexandria database"}, "ground_state": {"method": "r²SCAN", "program": "our DFT code", "energy_above_hull_meV_per_atom": 29, "magnetic_order": "none"}, "notes_on_the_results": {"notes": ["Within 1.5 eV of the Fermi level the density of states, per eV and atom and averaged over about 0.1 eV, is highest (1.50) at +1.00 eV. Within 1.5 eV of the Fermi level it is lowest (0.38) at +0.10 eV."]}, "run_times": {"this_property": ["Our DFT code, r²SCAN single point with density of states (8 atoms, 363 k-points, 2,000-point k-mesh for the density of states): 12 s on 16 vCPUs (AMD EPYC)."]}}